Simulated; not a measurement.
{"capacitor": "A film of polar (Pca2₁) HfO₂ (001), 8 cation planes thick, at the polar bulk's lattice, between IrAl(110) electrodes", "model": "It's a periodic stack at 0 K, which starts as one domain with abrupt, coherent interfaces, though the search may move their outermost anions. One slab of the electrode joins the film's top to the next image's bottom, which shorts the capacitor. The cell's area is 78.5 Å², each plane has 6 of the film's cations, and the electrodes are strained onto it. Unless a change is named, the film starts stoichiometric, with each face ending in half of a plane of O, one for each outermost cation. Polarisation is counted from the cubic fluorite's, with every O kept between its two planes of cations.", "method": "Plane-wave PAW DFT in VASP 6.6.1 at 520 eV, with 2 irreducible k-points, Gaussian smearing of 0.15 eV and no spin. For each face the learned potential PET-MAD proposed structures, from a basin-hopping search of the registry and the outermost atoms' places, at one orientation of the electrode. Where it found several low ones, they were ranked by three DFT steps each, in a film of 6 cation planes whose middle was held as in the bulk. The whole stack's atoms and its third cell vector were then relaxed in r²SCAN+rVV10, with PET-MAD proposing the steps. Every other method is a single point on that structure. A barrier is the distance from the Fermi level to the film's band edge, extrapolated to its outermost cations along the straight line of the electrostatic potential at its middle's atoms, whose slope is the field. In a polar (001) fluorite that line is fitted with a tail from each face, which falls to 31% a plane, so its field is the one that the middle would have without the faces' distortions. r²SCAN+rVV10's edges are those of a crystal that repeats the film's middle, on a Γ-centred mesh and without spin–orbit coupling. Each other method's edges are those, moved by its difference from r²SCAN+rVV10 in the bulk. r²SCAN+rVV10, PBEsol, LDA and RPBE, whose gaps are too small, are each self-consistent in the whole stack, as is TASK, whose gap is wider. The values with HSE06's edges keep r²SCAN+rVV10's potential and Fermi level in the stack. The polarisation is the Berry phase of the crystal that repeats the middle, and the displacement field adds the electrons' response to the film's field, by PBEsol's optical permittivity. A layer's offset is null where it lacks a fifth or more of the bulk's anions. A contact is a pair within 1.2 times the sum of its covalent radii, and isn't a bond where anions lie between two metals.", "known_errors": "These ideal interfaces miss our marks against measured ones, which are rough, oxidised and full of defects. Our 52 barriers with HSE06's edges are a mean of 0.6 eV (28%) off, counting three that we couldn't calculate as wholly wrong, and their changes between electrodes 0.47 eV (94%), with 71% of signs right. In GaN the Fermi level always came out too near the valence band, by up to 1.2 eV. In our own tests, HSE06 in the whole stack differed from its edges alone by a mean of 0.15 eV, and by up to 0.7 (25%). An electrode twice as thick moved two stacks' barriers by up to 0.07 eV (3%), and Quantum ESPRESSO matched VASP's PBEsol barriers to a mean of 0.01 eV (under 1%). The barriers' changes on switching also miss our mark. Eight are a mean of 0.7 eV (130%) from measured ones, which is worse than guessing no change. SrRuO₃'s screening length on BaTiO₃ is 2.1 and 3.4 times two measured ones. An electrode twice as thick moved two stacks' changes by 0.05 eV (14 and 10%). Faces of nearly the same energy can have very different barriers, and the search can miss a lower one. Between HfO₂, Hf₀.₅Zr₀.₅O₂ and ZrO₂ on one electrode, beyond the usual shift between those films, 30% of the barriers differed by over 0.25 eV (14% of their mean), and the worst by 2.5 eV, which can reverse the change on switching. So such a difference may come from the face that was found, and not from the film or electrode.", "numerical_checks": "The relaxation took 6 DFT points, and left a largest force of 0.014 eV/Å. With the faces' tails fitted, r²SCAN+rVV10's voltage across the film, as the top's barrier less the bottom's, is 0.26 V, where a plain line gives -0.01. A single point with spin ended with no moment over 0.05 µB. A finer k-mesh moves PBEsol's barriers by up to 0.035 eV (0.8% of its gap), and the voltage across the film from 0.274 to 0.204 V (by 26%).", "doubts": ["Some of these results are doubtful; see the notes after them."], "the_film's_bulk": {"lattice": "stress-free", "atoms_in_its_cell": 12, "that_cell's_r²SCAN+rVV10_edges_A": [5.221, 5.012, 5.035], "angles_deg": [90.0, 90.0, 90.0], "gaps_eV": {"r²SCAN+rVV10": 4.95, "PBEsol": 4.36, "LDA": 4.28, "RPBE": 4.54, "TASK": 5.82, "HSE06": 6.12}, "the_polar_phase's_r²SCAN+rVV10_polarisation_across_the_film_uC_per_cm2": 54.8, "its_PBEsol_optical_permittivity": 5.0}, "the_electrodes": {"crystal": "CsCl-type IrAl", "face": "IrAl(110)", "r²SCAN+rVV10_bulk_a_b_c_A": [2.99, 2.99, 2.99], "principal_strains_to_fit_the_film_percent": [2.6, 0.8], "atomic_planes": 5, "atoms_in_its_first_plane": {"Al": 6, "Ir": 6}}, "on_switching": {"about": "The downward state is the upward one inverted. Each polarity has its own lowest interfaces, so these include any change in their bonding or registry, which a real electrode may not follow. The effective screening length is ε₀ times the barrier's change over the displacement field's, and is negative where that bonding outweighs the imperfect screening.", "either_electrode": {"electron_barrier_with_the_polarisation_pointing_away_less_towards_it_eV": {"r²SCAN+rVV10": -0.26, "PBEsol": -0.27, "LDA": -0.27, "RPBE": -0.28, "TASK": -0.27, "the_methods_agree_in_sign": "yes", "PBEsol_on_a_finer_k-mesh": -0.2}, "r²SCAN+rVV10_effective_screening_length_A": -0.02}}, "polarised_upwards": {"outcome": "It stays polar, with 103% of the bulk's polarisation across its middle.", "between_the_outermost_cation_planes_A": 17.51, "barriers_at_the_bottom_and_top_eV": {"HSE06's edges on r²SCAN+rVV10's line-up": {"for_electrons": [2.89, 3.14], "for_holes": [3.27, 3.01]}, "r²SCAN+rVV10": {"for_electrons": [2.46, 2.72], "for_holes": [2.52, 2.26]}, "PBEsol": {"for_electrons": [2.12, 2.4], "for_holes": [2.28, 2.0]}, "LDA": {"for_electrons": [2.01, 2.28], "for_holes": [2.3, 2.03]}, "RPBE": {"for_electrons": [2.26, 2.53], "for_holes": [2.32, 2.05]}, "TASK": {"for_electrons": [3.0, 3.27], "for_holes": [2.85, 2.58]}, "PBEsol_on_a_finer_k-mesh": {"for_electrons": [2.16, 2.36], "for_holes": [2.24, 2.04]}}, "upward_field_in_the_film_MV_per_cm": {"r²SCAN+rVV10": 1.5, "PBEsol": 1.6, "LDA": 1.5, "RPBE": 1.6, "TASK": 1.5}, "r²SCAN+rVV10_in_the_middle": {"upward_polarisation_of_its_structure_at_no_field_uC_per_cm2": 56.4, "upward_displacement_field_uC_per_cm2": 57.0, "strain_across_the_film_percent": -0.2}, "r²SCAN+rVV10_cation_planes_from_the_bottom": {"height_A": [0.0, 2.51, 5.03, 7.55, 10.06, 12.57, 15.07, 17.51], "cations'_offset_above_their_layer's_anions_A": [null, 0.28, 0.29, 0.3, 0.3, 0.31, 0.32, null], "that_offset_in_the_bulk_A": [0.29, 0.29, 0.29, 0.29, 0.29, 0.29, 0.29, 0.29], "states_at_the_Fermi_level_per_eV_and_cation": [0.051, 0.0017, 0.00015, 8.1e-06, 2.1e-05, 0.00026, 0.0036, 0.053], "cations'_mean_Bader_charge_e": [2.53, 2.65, 2.65, 2.66, 2.66, 2.66, 2.65, 2.43]}, "r²SCAN+rVV10_interfaces": {"bottom": {"outermost_cations_to_the_electrode's_first_plane_A": 2.74, "that_plane's_buckling_A": 0.44, "outermost_non-metals'_heights_beyond_those_cations_A": {"O": [1.05, 1.23, 1.25, 1.3, 1.33, 1.43]}, "contacts_from_the_film_to_the_electrode": [{"pair": "O–Al", "per_nm2": 7.6, "shortest_and_mean_A": [1.75, 1.8]}, {"pair": "O–Ir", "per_nm2": 6.4, "shortest_and_mean_A": [2.15, 2.19]}, {"pair": "Hf–Al", "per_nm2": 11.5, "shortest_and_mean_A": [2.92, 3.19]}, {"pair": "Hf–Ir", "per_nm2": 12.7, "shortest_and_mean_A": [2.97, 3.3]}], "Bader_charge_of_the_electrode's_nearer_half_e_per_nm2": 3.62, "outermost_non-metals'_mean_Bader_charges_e": {"O": -1.38}, "search": "PET-MAD relaxed 192 structures, and DFT tried 4. In J/m² over the chosen one they had 0.00, 0.06, 0.03, 0.04 in r²SCAN+rVV10, roughly, and 0.00, 0.02, 0.03, 0.03 on PET-MAD."}, "top": {"outermost_cations_to_the_electrode's_first_plane_A": 2.55, "that_plane's_buckling_A": 0.51, "outermost_non-metals'_heights_beyond_those_cations_A": {"O": [-0.14, 0.28, 0.45, 0.49, 0.55, 0.65]}, "contacts_from_the_film_to_the_electrode": [{"pair": "O–Al", "per_nm2": 3.8, "shortest_and_mean_A": [1.82, 1.89]}, {"pair": "O–Ir", "per_nm2": 2.5, "shortest_and_mean_A": [2.11, 2.16]}, {"pair": "Hf–Ir", "per_nm2": 12.7, "shortest_and_mean_A": [2.76, 3.09]}, {"pair": "Hf–Al", "per_nm2": 14.0, "shortest_and_mean_A": [2.91, 3.13]}], "Bader_charge_of_the_electrode's_nearer_half_e_per_nm2": -0.88, "outermost_non-metals'_mean_Bader_charges_e": {"O": -1.33}, "search": "PET-MAD relaxed 192 structures, and DFT tried 4. In J/m² over the chosen one they had 0.00, 0.10, 0.10, 0.05 in r²SCAN+rVV10, roughly, and 0.00, 0.07, 0.09, 0.09 on PET-MAD."}}, "r²SCAN+rVV10_structure": {"formula": "O96Hf48Al30Ir30", "cell_A": [[5.221, 0.0, 0.0], [0.0, 15.035, 0.0], [-1.744, -0.291, 31.206]], "only_these_atoms_are_printed": "those from 0.7 Å inside the outermost cations' planes to 3.7 Å outside", "atoms_x_y_z_A": "Ir 4.63 3.82 -2.98; Ir 1.17 6.26 -2.91; Ir 2.77 1.47 -2.87; Al 3.63 6.40 -2.75; Al 1.92 11.39 -2.73; Al 0.12 8.85 -2.73; Al 3.78 13.77 -2.72; Ir 2.82 8.78 -2.72; Ir 1.03 13.83 -2.68; Al 0.30 1.30 -2.66; Ir 4.50 11.26 -2.66; Al 2.05 3.95 -2.54; O 4.80 6.42 -1.43; O 4.28 1.41 -1.33; O 0.79 3.53 -1.30; O 3.37 4.12 -1.25; O 1.15 8.84 -1.23; O 3.32 14.06 -1.05; Hf 2.56 2.48 -0.06; Hf 5.08 10.04 -0.02; Hf 5.06 4.93 -0.01; Hf 2.44 7.58 0.00; Hf 4.95 14.96 0.02; Hf 2.49 12.62 0.07; O 0.84 1.49 0.70; O 2.15 12.10 17.37; Hf 0.17 12.61 17.38; Hf 0.15 2.45 17.45; Hf 2.77 10.19 17.50; Hf 2.79 14.77 17.51; Hf 2.89 4.83 17.58; Hf 0.24 7.56 17.64; O 4.79 10.75 17.79; O 4.64 5.76 17.96; O 1.42 1.09 18.00; O 1.94 6.50 18.06; O 3.99 1.17 18.16; Al 5.15 10.88 19.71; Al 1.89 6.23 19.93; Ir 4.56 13.46 19.96; Al 3.84 1.11 19.97; Ir 2.83 3.69 20.08; Ir 1.24 1.05 20.11; Ir 4.48 6.14 20.13; Al 1.96 13.48 20.15; Al 0.23 3.65 20.16; Al 3.60 8.58 20.16; Ir 0.98 8.63 20.16; Ir 2.63 10.95 20.22"}}, "notes_on_the_results": {"doubts": ["In this stack, a finer k-mesh moves PBEsol's barriers by up to 0.035 eV (0.8% of its gap), and the voltage across the film from 0.274 to 0.204 V (by 26%)."]}, "run_times": ["r²SCAN+rVV10 relaxation of the film's bulk crystal in VASP (12 atoms): 678 s on 32 vCPUs (AMD EPYC).", "r²SCAN+rVV10, PBEsol, LDA, RPBE, TASK band edges of the film's bulk crystal in VASP (12 atoms): 100 s on 32 vCPUs (AMD EPYC).", "HSE06 band edges of the film's bulk crystal in VASP (12 atoms): 1,671 s on 32 vCPUs (AMD EPYC).", "r²SCAN+rVV10 Berry phases and PBEsol optical permittivity of the film's bulk crystal in VASP (12 atoms): 1,045 s on 32 vCPUs (AMD EPYC).", "r²SCAN+rVV10 relaxation of an electrode's bulk crystal in VASP (2 atoms): 121 s on 16 vCPUs (AMD EPYC).", "search for an interface's structure with the learned potential PET-MAD, 2 runs (132 atoms): 746 to 908 s each on 32 vCPUs (AMD EPYC).", "first relaxation of a capacitor with the learned potential PET-MAD, 8 runs (168 to 204 atoms): 14 to 22 s each on 8 vCPUs (AMD EPYC, Intel Xeon).", "r²SCAN+rVV10 relaxation of a capacitor in VASP, with steps from PET-MAD, 8 runs (168 to 204 atoms): 1,872 to 5,400 s each on 32 vCPUs (AMD EPYC).", "r²SCAN+rVV10 single point of a capacitor in VASP, with Bader charges by critic2 (204 atoms): 1,783 s on 32 vCPUs (AMD EPYC).", "PBEsol, LDA, RPBE single points of a capacitor in VASP (204 atoms): 2,702 s on 32 vCPUs (AMD EPYC).", "PBEsol single point of a capacitor in VASP (204 atoms): 3,204 s on 32 vCPUs (AMD EPYC).", "r²SCAN+rVV10 single point of a capacitor with spin in VASP (204 atoms): 3,605 s on 32 vCPUs (AMD EPYC).", "TASK single point of a capacitor in VASP (204 atoms): 1,867 s on 32 vCPUs (Intel Xeon).", "r²SCAN+rVV10 band edges and Berry phase of a crystal that repeats the film's middle in VASP (12 atoms): 106 s on 32 vCPUs (Intel Xeon)."]}